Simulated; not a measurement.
{"material": "amorphous SiO₂/largely crystalline HfO₂ with an oxide layer of La, at 10.9×10¹⁴ cations/cm²", "family": "thinner and thicker dipole layers between amorphous silica and largely crystalline hafnia", "design": {"dopant": "La", "codopant": null, "share": 50, "cations": 12}, "added_cations_1e14_per_cm2": {"La": 10.88}, "method": "Learned potentials made this structure. NEP89 quenched the two films, and PET-MAD relaxed them, and then, with every mass set to 25 u, melted the middle of the stack at 5000 K, held it at 3200 K for 4.5 ps, cooled it to 1400 K in 9 ps and then to 100 K, and relaxed it. r²SCAN at 500 eV (PAW, Γ point, dipole correction) then relaxed it for up to 12 steps, towards 0.12 eV/Å. Atoms tagged 0 stayed where the potentials put them, and those tagged 2 moved as one body. The undoped stacks' and crystalline oxides' values were calculated beforehand in the DFT code, with the same PAW files. A threshold shift is the vacuum step of a blank, which is the same stack with a layer of HfO₂, less this stack's. The blank's layer has as many cations as this one. What HSE06 adds to the blank is taken from a blank with eight. No cell was tested for whether bonds still join the silica to the hafnia.", "check_against_measurements": "At this dose the method failed its check. With La, Al and Y, mean shifts from the blank were 0.37 V off, where predicting no shift gives 0.29, though the three came out in the measured order. From the stack with no layer, which wasn't the check's zero, they were 0.20 V off. The measured values were interpolated or scaled from other doses, and the other elements and quantities are unchecked at this one. Measured with La alone, in other stacks: −55 mV for each 10¹⁴/cm² (Suarez-Segovia et al., IEEE Electron Device Letters), and −0.35 V from a cap of unknown dose (Sato et al., VLSI Symposium 2008).", "limits": "There is no silicon channel, gate metal or fixed charge, and the layer was put at the interface by hand. The potentials have no explicit long-range electrostatics. PET-MAD's energies favour large dipoles more than r²SCAN's do, so it probably exaggerates differences between layers. The slab's free faces can set its gap. The melt's height is fixed by an assumed volume for each oxide, which the added thickness mostly repeats.", "note": "This is one small glass. Its step scatters from glass to glass by 0.6 to 1.2 V, depending on the layer, so only the mean of many is a prediction. A state's shares are as the DFT code divides it among the atoms, and another division would give other shares.", "zero_of_the_shifts": "The blank only adds HfO₂ to HfO₂, which should shift nothing, yet its vacuum step lies 0.41 ± 0.05 V from that of the stack with no layer, for an unknown cause. So the zero of these shifts is unsure by about that much, and those from the blank were mostly more negative than the measured ones.", "threshold_shift_of_all_cells_V": {"mean": -0.911, "standard_error": 0.063, "cells": 128, "mean_from_the_stack_with_no_layer": -0.501}, "r2SCAN": {"vacuum_step_hafnia_less_silica_eV": -1.612, "slab_gap_eV": 3.977, "highest_filled_state_shares": {"O": 0.92, "Si": 0.0, "Hf": 0.01, "La": 0.07}, "lowest_empty_state_shares": {"O": 0.4, "Si": 0.0, "Hf": 0.59, "La": 0.01}, "threshold_shift_V": -0.044, "largest_force_left_eV_per_angstrom": 0.117, "dopants": {"La": {"effective_coordination_number": 5.47, "oxygen_bond_angstrom": 2.446, "share_of_its_oxygens_on_Si": 0.34, "share_of_its_oxygens_on_Hf": 0.53}}, "Si_O_Si_bridges": 43, "oxygens_on_one_Si": 10, "O_O_bonds": 0}, "structure_from_the_learned_potentials": {"cell_angstrom": [10.5, 10.5, 31.0], "elements": "O O O O O O O O Si O Si O O O Si O Si O O Si O Si O O Si Si Si O O O Si O O O Si O Si O O O Si O O O O O O O O Si Si Si Si O Si O O O O Si O O Si O Si O Si O O O Si Si Hf O O Hf Hf O O O O Hf O O O O O Hf O Hf O O O O Hf O O Hf O Hf O Hf O O O O O O Hf O O O O Hf Hf Hf O Hf O O Hf O O O Hf O Hf O O O Hf Hf O O Hf O Hf O O O Hf O Hf O La La La La O O La O O O La O O La La O La O O O O O La La O La O O O O", "tags": "001010101101101100101000000111100101010101101000101000101111001110101011212122221212212111121121211212122211222212112122112122122122112111121211111111111111111111111111111111", "positions_angstrom": [[5.346, 7.885, 5.491], [6.791, 5.822, 5.892], [6.655, 10.223, 10.358], [0.037, 2.566, 6.707], [8.249, 8.778, 11.731], [3.437, 4.273, 8.126], [5.338, 4.647, 11.515], [1.665, 0.792, 5.739], [3.139, 9.242, 11.085], [8.07, 1.801, 10.345], [1.586, 2.216, 6.501], [7.235, 5.06, 9.826], [10.295, 10.128, 12.293], [2.336, 8.826, 7.238], [7.879, 0.414, 9.508], [1.669, 3.388, 9.886], [7.77, 0.373, 6.34], [4.191, 5.452, 5.868], [7.82, 3.784, 12.016], [1.474, 7.513, 7.714], [7.906, 1.54, 13.181], [8.383, 5.905, 6.161], [7.542, 0.557, 7.936], [5.347, 9.317, 7.688], [9.937, 8.491, 5.951], [5.214, 8.133, 8.802], [2.143, 9.734, 5.876], [0.224, 3.135, 12.041], [8.114, 7.667, 14.552], [4.1, 8.659, 9.874], [9.7, 9.266, 11.095], [5.153, 6.782, 7.887], [8.458, 3.424, 8.027], [5.847, 2.112, 11.816], [2.932, 2.97, 8.941], [3.551, 3.03, 12.562], [5.375, 6.476, 6.29], [5.837, 10.049, 14.294], [8.534, 5.994, 7.787], [1.249, 5.547, 11.379], [9.028, 3.075, 6.529], [3.61, 9.911, 20.231], [9.838, 4.688, 9.86], [8.937, 9.77, 6.041], [7.48, 6.249, 12.274], [9.098, 7.178, 5.415], [3.725, 9.862, 5.436], [1.899, 6.135, 6.934], [9.248, 10.045, 9.725], [8.52, 4.809, 8.897], [6.785, 8.733, 11.037], [2.922, 4.879, 6.695], [5.168, 9.394, 6.059], [10.449, 7.977, 7.406], [4.934, 9.012, 13.425], [0.84, 8.941, 5.172], [6.518, 7.798, 9.745], [2.124, 10.412, 10.762], [10.412, 7.853, 10.806], [0.552, 4.124, 10.82], [6.382, 10.398, 5.626], [2.355, 1.893, 7.888], [1.306, 7.06, 10.775], [4.159, 2.623, 9.937], [7.496, 2.219, 11.8], [8.192, 1.866, 5.832], [4.636, 3.144, 11.398], [2.261, 3.598, 5.904], [1.765, 7.108, 9.234], [8.988, 4.465, 5.677], [8.061, 6.202, 13.834], [6.944, 5.008, 11.406], [3.907, 2.346, 25.402], [1.552, 3.841, 14.554], [2.618, 4.099, 25.773], [7.746, 9.368, 21.653], [1.241, 4.098, 24.303], [0.119, 9.348, 24.006], [7.899, 5.841, 23.812], [7.893, 9.343, 23.811], [9.204, 0.288, 21.561], [3.904, 9.346, 25.403], [0.86, 9.25, 20.339], [5.372, 5.847, 24.005], [5.058, 7.596, 25.824], [4.466, 1.92, 20.881], [2.645, 9.346, 23.82], [5.569, 3.6, 20.213], [0.187, 2.563, 16.715], [2.145, 6.356, 17.912], [0.268, 7.095, 18.302], [7.863, 7.595, 25.764], [6.587, 7.607, 22.086], [10.484, 0.983, 14.656], [1.24, 7.599, 24.304], [9.001, 7.782, 21.423], [2.612, 0.596, 25.774], [2.434, 9.2, 21.671], [1.29, 7.476, 22.185], [3.909, 5.846, 25.401], [9.841, 2.607, 20.823], [6.492, 4.098, 24.298], [6.752, 0.619, 22.204], [10.304, 7.599, 25.828], [5.06, 4.097, 25.825], [2.615, 7.599, 25.776], [1.94, 2.003, 19.955], [1.582, 4.162, 22.196], [9.152, 9.346, 25.395], [2.649, 5.85, 23.819], [0.122, 2.349, 24.007], [5.368, 9.349, 24.008], [4.714, 2.952, 18.49], [9.154, 2.348, 25.396], [3.746, 1.067, 19.039], [0.148, 0.463, 16.66], [5.055, 0.598, 25.827], [2.744, 2.562, 21.719], [7.862, 0.599, 25.76], [10.302, 0.597, 25.824], [0.251, 0.803, 20.357], [1.823, 6.43, 15.931], [7.865, 4.1, 25.773], [9.386, 5.54, 20.416], [6.485, 0.598, 24.295], [7.896, 2.355, 23.812], [0.112, 7.247, 20.357], [0.124, 5.849, 24.011], [10.306, 4.096, 25.826], [1.858, 4.434, 18.04], [1.239, 0.598, 24.302], [9.154, 5.845, 25.398], [4.028, 4.352, 21.36], [1.897, 6.217, 20.04], [6.488, 7.598, 24.294], [3.808, 7.628, 21.564], [2.804, 5.874, 21.764], [6.988, 4.006, 22.039], [1.68, 0.653, 22.144], [2.647, 2.344, 23.821], [7.717, 5.948, 21.485], [5.369, 2.349, 24.007], [8.097, 2.135, 21.682], [6.827, 2.322, 16.22], [6.516, 4.5, 16.652], [5.16, 8.128, 19.698], [8.54, 10.006, 14.078], [3.025, 5.428, 14.004], [9.622, 5.725, 14.008], [3.883, 9.858, 12.443], [9.786, 3.41, 14.597], [7.078, 9.43, 19.772], [1.005, 9.191, 16.162], [5.822, 8.326, 12.247], [10.127, 3.876, 18.65], [4.127, 7.974, 14.349], [3.293, 1.028, 14.907], [1.64, 1.214, 12.738], [7.3, 0.672, 17.98], [4.382, 4.116, 15.359], [3.328, 9.41, 16.206], [7.135, 5.107, 14.599], [2.425, 7.839, 11.655], [9.85, 0.826, 18.602], [5.007, 10.439, 17.926], [3.813, 7.464, 17.922], [2.569, 2.911, 16.426], [5.321, 1.909, 14.349], [8.789, 10.138, 16.436], [10.051, 7.164, 16.02], [6.373, 5.563, 19.956], [8.89, 4.892, 16.965], [7.205, 2.406, 19.866], [2.302, 0.72, 17.604]]}, "structure_after_r2SCAN": {"cell_angstrom": [10.5, 10.5, 31.0], "elements": "O O O O O O O O Si O Si O O O Si O Si O O Si O Si O O Si Si Si O O O Si O O O Si O Si O O O Si O O O O O O O O Si Si Si Si O Si O O O O Si O O Si O Si O Si O O O Si Si Hf O O Hf Hf O O O O Hf O O O O O Hf O Hf O O O O Hf O O Hf O Hf O Hf O O O O O O Hf O O O O Hf Hf Hf O Hf O O Hf O O O Hf O Hf O O O Hf Hf O O Hf O Hf O O O Hf O Hf O La La La La O O La O O O La O O La La O La O O O O O La La O La O O O O", "tags": "001010101101101100101000000111100101010101101000101000101111001110101011212122221212212111121121211212122211222212112122112122122122112111121211111111111111111111111111111111", "positions_angstrom": [[5.346, 7.885, 5.491], [6.791, 5.822, 5.892], [6.664, 10.199, 10.346], [0.037, 2.566, 6.707], [8.239, 8.695, 11.685], [3.437, 4.273, 8.126], [5.263, 4.589, 11.409], [1.665, 0.792, 5.739], [3.098, 9.226, 11.037], [8.115, 1.752, 10.342], [1.586, 2.216, 6.501], [7.187, 5.037, 9.754], [10.262, 10.042, 12.253], [2.336, 8.826, 7.238], [7.895, 0.377, 9.497], [1.676, 3.397, 9.883], [7.77, 0.373, 6.34], [4.191, 5.452, 5.868], [7.774, 3.787, 11.932], [1.474, 7.513, 7.714], [7.892, 1.574, 13.157], [8.383, 5.905, 6.161], [7.542, 0.557, 7.936], [5.347, 9.317, 7.688], [9.937, 8.491, 5.951], [5.214, 8.133, 8.802], [2.143, 9.734, 5.876], [0.133, 3.092, 11.967], [7.867, 7.596, 14.481], [4.087, 8.638, 9.857], [9.688, 9.183, 11.046], [5.153, 6.782, 7.887], [8.458, 3.424, 8.027], [5.842, 2.068, 11.754], [2.932, 2.97, 8.941], [3.516, 2.947, 12.486], [5.375, 6.476, 6.29], [5.781, 10.026, 14.225], [8.534, 5.994, 7.787], [1.261, 5.508, 11.388], [9.028, 3.075, 6.529], [3.338, 9.781, 20.066], [9.838, 4.721, 9.85], [8.937, 9.77, 6.041], [7.329, 6.238, 12.181], [9.098, 7.178, 5.415], [3.725, 9.862, 5.436], [1.899, 6.135, 6.934], [9.242, 9.968, 9.68], [8.52, 4.809, 8.897], [6.774, 8.702, 11.005], [2.922, 4.879, 6.695], [5.168, 9.394, 6.059], [10.449, 7.977, 7.406], [4.88, 8.991, 13.354], [0.84, 8.941, 5.172], [6.525, 7.78, 9.711], [2.056, 10.359, 10.693], [10.389, 7.762, 10.783], [0.529, 4.105, 10.799], [6.382, 10.398, 5.626], [2.355, 1.893, 7.888], [1.307, 7.017, 10.76], [4.161, 2.54, 9.881], [7.487, 2.214, 11.757], [8.192, 1.866, 5.832], [4.613, 3.074, 11.336], [2.261, 3.598, 5.904], [1.77, 7.084, 9.226], [8.988, 4.465, 5.677], [7.878, 6.147, 13.741], [6.857, 4.978, 11.32], [3.628, 2.185, 25.19], [1.412, 3.718, 14.396], [2.339, 3.938, 25.56], [7.49, 9.209, 21.446], [0.962, 3.937, 24.091], [-0.16, 9.188, 23.794], [7.62, 5.681, 23.6], [7.615, 9.182, 23.599], [8.925, 0.138, 21.366], [3.625, 9.185, 25.191], [0.577, 9.111, 20.146], [5.093, 5.686, 23.793], [4.779, 7.436, 25.612], [4.211, 1.78, 20.708], [2.366, 9.186, 23.608], [5.292, 3.445, 20.0], [-0.01, 2.481, 16.599], [1.887, 6.263, 17.742], [0.012, 7.019, 18.134], [7.584, 7.434, 25.552], [6.295, 7.46, 21.864], [10.354, 0.917, 14.565], [0.962, 7.438, 24.092], [8.732, 7.617, 21.29], [2.334, 0.436, 25.562], [2.151, 9.048, 21.464], [1.0, 7.318, 21.985], [3.63, 5.685, 25.188], [9.568, 2.462, 20.666], [6.214, 3.937, 24.086], [6.467, 0.449, 21.999], [10.025, 7.438, 25.616], [4.781, 3.936, 25.613], [2.336, 7.438, 25.564], [1.676, 1.862, 19.768], [1.298, 4.006, 21.994], [8.873, 9.185, 25.183], [2.37, 5.689, 23.607], [-0.157, 2.188, 23.794], [5.089, 9.188, 23.796], [4.441, 2.788, 18.297], [8.875, 2.187, 25.184], [3.505, 0.917, 18.863], [-0.01, 0.374, 16.528], [4.776, 0.437, 25.615], [2.479, 2.424, 21.513], [7.583, 0.438, 25.548], [10.023, 0.437, 25.612], [-0.018, 0.668, 20.188], [1.61, 6.358, 15.768], [7.586, 3.939, 25.561], [9.068, 5.423, 20.183], [6.206, 0.438, 24.083], [7.617, 2.195, 23.6], [-0.18, 7.11, 20.177], [-0.154, 5.689, 23.799], [10.028, 3.935, 25.614], [1.666, 4.346, 17.854], [0.96, 0.437, 24.09], [8.875, 5.685, 25.186], [3.732, 4.212, 21.111], [1.556, 6.03, 19.854], [6.209, 7.437, 24.082], [3.504, 7.464, 21.336], [2.51, 5.717, 21.55], [6.691, 3.854, 21.83], [1.399, 0.503, 21.947], [2.368, 2.184, 23.608], [7.422, 5.799, 21.261], [5.09, 2.188, 23.795], [7.812, 1.975, 21.471], [6.676, 2.202, 16.122], [6.364, 4.404, 16.543], [4.904, 8.018, 19.503], [8.425, 9.962, 13.956], [2.852, 5.344, 13.875], [9.447, 5.704, 13.906], [3.844, 9.856, 12.381], [9.596, 3.366, 14.503], [6.886, 9.249, 19.552], [0.825, 9.099, 15.983], [5.789, 8.322, 12.196], [9.939, 3.753, 18.5], [4.06, 7.941, 14.25], [3.149, 0.934, 14.778], [1.549, 1.176, 12.69], [7.102, 0.5, 17.782], [4.23, 4.047, 15.256], [3.138, 9.286, 16.055], [6.972, 5.008, 14.458], [2.41, 7.816, 11.636], [9.605, 0.728, 18.435], [4.765, 10.264, 17.787], [3.573, 7.321, 17.765], [2.398, 2.815, 16.282], [5.186, 1.849, 14.25], [8.657, 9.954, 16.287], [9.824, 7.166, 15.885], [6.095, 5.41, 19.72], [8.689, 4.8, 16.815], [6.935, 2.241, 19.659], [2.065, 0.592, 17.444]]}, "run_times": ["melt and quench of 2 cells with the learned potential PET-MAD, 64 runs (174 atoms): 2,395 to 6,739 s each on 4 vCPUs (AMD EPYC, Intel Xeon).", "r²SCAN relaxation, 128 runs (174 atoms): 139 to 1,175 s each on 16 vCPUs (AMD EPYC, Intel Xeon).", "HSE06 single point, 4 runs (174 atoms): 492 to 1,382 s each on 16 vCPUs (AMD EPYC, Intel Xeon)."]}